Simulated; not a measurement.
{"formula": "CuAs2O4", "space_group": "P4_2/mbc", "property": "refractive index and optical absorption", "method": {"name": "r²SCAN by independent particles, moved to HSE06's gap, without excitons, local fields, phonons or spin–orbit coupling", "program": "dft", "known_error": "We have no test on magnets, and in our tests on 54 other crystals with direct gaps over 1.2 eV, it missed the refractive index measured below the gap by 3% on average."}, "notes": ["The onsets share the error of HSE06's gap. In our tests on nine magnetic oxides of copper, HSE06's gap was always wider than the measured one, by 1.4 eV on average.", "The remaining notes are on the crystal's structure and ground state.", "r²SCAN can choose the wrong magnetic order, or give one to a crystal that really has none."], "caution": "Some of these results are doubtful; see the notes after them.", "values": {"refractive_index_at_long_wavelengths": 1.89, "electronic_permittivity": 3.56, "refractive_index_at_589_nm": 1.93, "refractive_index_at_589_nm_by_polarisation": {"across c": 1.89, "along c": 2.0}, "birefringence_at_long_wavelengths": 0.111, "birefringence_at_589_nm": 0.115, "abbe_number": 28, "onset_of_direct_absorption_at_1_per_μm_eV": 3.87, "onset_above_band_gap_eV": 0.32, "onset_of_direct_absorption_at_10_per_μm_eV": 3.92, "direct_absorption_at_589_nm_per_μm": 0, "efficiency_of_an_ideal_solar_cell_0.5_μm_thick_by_direct_absorption_percent": 0.1}, "measured": ["The measured refractive index is 2.12, for visible light polarised along c (quoted by Mindat).", "The measured refractive index is 1.9, for visible light polarised in the basal plane (quoted by Mindat).", "An index that is measured with visible or near-infrared light lies above its long-wavelength limit, and the more so the nearer the light is to the gap.", "Measured: refractive index 2.12 (trippkeite, at 589 nm, along c).", "Measured: refractive index 1.9 (trippkeite, at 589 nm, in the basal plane)."], "structure": {"cell": {"a": 8.683, "c": 5.543}, "sites": [["Cu", "4d", 0, 0.5, 0.25], ["As", "8h", 0.1587, 0.2035, 0], ["O", "8g", 0.2047, 0.7047, 0.25], ["O", "8h", 0.1222, 0.4039, 0]], "relaxed_in": "r²SCAN", "starting_structure": "a measured one from the Crystallography Open Database"}, "ground_state": {"method": "r²SCAN", "program": "dft", "energy_above_hull_meV_per_atom": 0, "magnetic_order": "ferromagnetic"}, "notes_on_the_results": {"notes": ["Every transition is moved up by 1.99 eV, which makes the least direct gap 3.84 eV, as in HSE06. The band gap in HSE06 is 3.55 eV, and without phonons nothing is absorbed between the two.", "The transition across r²SCAN's least direct gap, at M, is weak: its Kane energy 2|p|²/m is 0.01 eV, as a mean over polarisations (0.02 across c and 0.00 along c). Several states lie at each end, and the Kane energy is summed over those at one end. The first transition at that point whose mean Kane energy is 1 eV or more lies 2.35 eV higher. But absorption is strong just above that gap, so the transition across the least direct gap doesn't describe the edge.", "The polarisations' onsets lie close together: their spread, from where one reaches 1 per μm to where all do, is 0.08 eV.", "Up to 11 eV, the mean ε₂, smoothed, has peaks of 1.2 at 4.0 eV, 0.96 at 5.2 eV and 5.3 at 7.3 eV.", "The shift exceeds the gap that it corrects, so the strength of the absorption near the edge is uncertain. Where that absorption is strong, the index is uncertain too, even at long wavelengths. In a magnet one shift for all transitions is crude, and those within an ion's own shell, which colour many such crystals, are missing.", "The remaining notes are on the crystal's structure and ground state.", "Without a U, the gap in r²SCAN of a compound with moments on an open d shell can be several times too narrow."]}, "run_times": {"this_property": ["HSE06 single point with band energies (28 atoms, 16 k-points, bands at 1 k-point, spin-polarised): 62 s on 16 vCPUs (AMD EPYC).", "r²SCAN single point with independent-particle optics, 2 runs (28 atoms, 128 k-points, spin-polarised): 67 s (1 k-point for the optics, 41 empty bands) and 17 min (88 empty bands) on 16 vCPUs (AMD EPYC).", "Together these used 5.1 vCPU-hours."]}}